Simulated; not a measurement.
{"material": "amorphous SiO₂/largely crystalline HfO₂ with an oxide layer of 75% Nb and 25% La", "family": "dipole layers between amorphous silica and largely crystalline hafnia", "design": {"dopant": "Nb", "codopant": "La", "share": 25}, "added_cations_1e14_per_cm2": {"La": 1.81, "Nb": 5.44}, "method": "Learned potentials made this structure. NEP89 quenched the two films, and PET-MAD relaxed them, and then, with every mass set to 25 u, melted the middle of the stack at 5000 K, held it at 3200 K for 4.5 ps, cooled it to 1400 K in 9 ps and then to 100 K, and relaxed it. r²SCAN at 500 eV (PAW, Γ point, dipole correction) then relaxed it for up to 12 steps, towards 0.12 eV/Å. Atoms tagged 0 stayed where the potentials put them, and those tagged 2 moved as one body. The undoped stacks' and crystalline oxides' values were calculated beforehand in the DFT code, with the same PAW files. A threshold shift is the vacuum step of a blank, which is the same stack with a layer of HfO₂, less this stack's.", "check_against_measurements": "This method missed its check: for six elements, differences between mean shifts were 0.32 V off, where 0.25 was allowed and predicting no change gives 0.44. That supports a large change's direction, and not its size. The other quantities are unchecked. No measured shift was compared for Nb.", "limits": "There is no silicon channel, gate metal or fixed charge, and the layer was put at the interface by hand. The potentials have no explicit long-range electrostatics. PET-MAD's energies favour large dipoles more than r²SCAN's do, so it probably exaggerates differences between layers. The slab's free faces can set its gap. The melt's height is fixed by an assumed volume for each oxide, which the added thickness mostly repeats.", "note": "This is one small glass. Its step scatters from glass to glass by 0.6 to 1.2 V, depending on the layer, so only the mean of many is a prediction. A state's shares are as the DFT code divides it among the atoms, and another division would give other shares.", "zero_of_the_shifts": "The blank only adds HfO₂ to HfO₂, which should shift nothing, yet its vacuum step lies 0.26 ± 0.05 V from that of the stack with no layer, for an unknown cause. So the zero of these shifts is unsure by about that much, and those from the blank were mostly more negative than the measured ones. This layer's mean shift is negative from the blank and positive from the stack with no layer, so the calculation doesn't show which way it moves a threshold.", "threshold_shift_of_all_cells_V": {"mean": -0.256, "standard_error": 0.071, "cells": 127, "mean_from_the_stack_with_no_layer": 0.009}, "r2SCAN": {"vacuum_step_hafnia_less_silica_eV": -1.917, "slab_gap_eV": 3.373, "highest_filled_state_shares": {"O": 0.95, "Si": 0.0, "Hf": 0.02, "Nb": 0.02, "La": 0.01}, "lowest_empty_state_shares": {"O": 0.33, "Si": 0.0, "Hf": 0.06, "Nb": 0.6, "La": 0.01}, "threshold_shift_V": 0.627, "largest_force_left_eV_per_angstrom": 0.097, "dopants": {"La": {"effective_coordination_number": 6.34, "oxygen_bond_angstrom": 2.451, "share_of_its_oxygens_on_Si": 0.08, "share_of_its_oxygens_on_Hf": 0.69}, "Nb": {"effective_coordination_number": 4.83, "oxygen_bond_angstrom": 1.941, "share_of_its_oxygens_on_Si": 0.24, "share_of_its_oxygens_on_Hf": 0.44}}, "Si_O_Si_bridges": 45, "oxygens_on_one_Si": 6, "O_O_bonds": 0}, "structure_from_the_learned_potentials": {"cell_angstrom": [10.5, 10.5, 30.0], "elements": "O Si O Si O O O Si Si Si Si O O O O O O O Si O O O O O O O O Si Si O O O Si Si Si Si O O O O O Si O Si Si O O Si O O O Si Si Si O O Si O O O O O O O O O O Si Si O O Si O O O Hf Hf O O O O Hf Hf O O Hf O O O Hf Hf O Hf O O O O O O Hf Hf Hf O Hf Hf O O O O O O O O O Hf Hf Hf O O O O Hf Hf O O O Hf O O Hf O Hf Hf O Hf O O O O Hf O O O O O O O O O O O O O Nb Nb Nb O Nb O O La Nb O O O O O O Nb La", "tags": "00011100100010000111001100100010110000110000111000011111110011111011111012211122112222122111112111222211121111111112222122222211112121212212222211111111111111111111111111", "positions_angstrom": [[5.39, 8.342, 5.937], [2.246, 3.444, 6.021], [2.34, 6.485, 8.005], [3.558, 8.953, 11.006], [9.078, 5.206, 10.811], [3.414, 9.528, 17.213], [1.194, 2.421, 5.303], [0.856, 8.887, 6.519], [7.735, 4.506, 10.215], [4.861, 2.137, 6.635], [2.404, 6.354, 6.376], [0.125, 1.775, 7.628], [9.409, 9.644, 10.766], [1.341, 10.381, 6.082], [5.27, 7.155, 8.253], [6.27, 3.005, 6.647], [5.158, 4.375, 8.496], [3.116, 3.75, 9.904], [1.94, 1.101, 11.203], [3.959, 4.657, 12.122], [3.773, 2.955, 5.728], [7.704, 4.504, 8.531], [8.818, 0.27, 13.136], [2.44, 1.559, 16.885], [3.962, 6.274, 6.007], [1.108, 8.76, 8.117], [2.488, 8.053, 10.195], [6.443, 4.4, 7.5], [5.823, 9.786, 6.551], [7.312, 9.922, 5.962], [7.211, 0.453, 10.228], [1.628, 7.661, 5.781], [5.49, 5.171, 12.324], [6.718, 1.802, 10.947], [0.986, 2.712, 8.608], [5.941, 8.342, 9.108], [6.418, 5.698, 6.508], [5.719, 9.681, 8.179], [3.137, 0.024, 10.942], [0.768, 0.386, 12.054], [4.353, 1.982, 8.187], [0.433, 1.247, 6.125], [5.031, 0.62, 6.077], [8.786, 10.09, 6.514], [9.978, 9.925, 12.285], [5.036, 8.616, 10.426], [3.551, 8.51, 12.548], [1.553, 7.498, 9.018], [9.752, 8.802, 6.251], [9.444, 0.815, 5.663], [1.853, 4.984, 5.686], [2.68, 3.921, 11.457], [0.128, 5.133, 10.319], [4.085, 7.508, 13.685], [2.439, 2.423, 12.039], [1.193, 4.078, 17.15], [6.118, 2.52, 13.773], [5.331, 2.465, 10.44], [0.121, 3.906, 9.256], [8.699, 10.322, 8.13], [7.509, 8.38, 9.496], [6.43, 5.224, 10.966], [1.013, 0.611, 21.056], [0.387, 6.6, 9.682], [1.436, 1.658, 9.766], [2.088, 3.343, 7.62], [1.294, 4.795, 11.434], [8.258, 9.852, 9.636], [4.465, 3.151, 9.272], [7.829, 2.955, 10.689], [6.431, 1.551, 12.509], [5.295, 6.881, 6.651], [6.696, 2.448, 19.123], [7.822, 0.613, 24.693], [7.494, 9.363, 22.879], [4.764, 5.71, 20.644], [7.672, 0.572, 19.408], [5.768, 5.346, 18.988], [10.263, 0.618, 24.642], [4.965, 9.37, 22.683], [5.67, 7.707, 17.217], [2.228, 4.294, 19.096], [1.131, 4.113, 23.168], [2.571, 4.112, 24.695], [5.012, 7.618, 24.641], [8.968, 5.863, 24.268], [5.527, 4.015, 16.023], [7.822, 4.113, 24.697], [2.244, 2.363, 22.88], [2.48, 0.413, 18.606], [7.563, 7.66, 18.21], [2.891, 6.486, 14.092], [5.009, 5.504, 17.149], [6.232, 0.599, 21.009], [2.572, 0.612, 24.694], [3.123, 6.124, 16.743], [8.997, 3.853, 17.463], [0.47, 7.644, 20.929], [7.494, 2.364, 22.881], [3.716, 5.862, 24.269], [3.717, 9.362, 24.268], [6.381, 4.115, 23.169], [6.188, 9.67, 18.7], [7.606, 4.379, 18.928], [10.275, 9.522, 20.502], [2.244, 9.363, 22.88], [9.028, 3.9, 20.306], [7.276, 5.702, 17.194], [6.242, 4.192, 21.094], [5.008, 0.959, 16.777], [9.379, 1.581, 18.639], [0.193, 4.894, 14.762], [8.939, 0.698, 20.941], [0.856, 7.247, 15.875], [10.292, 2.254, 20.55], [1.131, 0.613, 23.169], [8.968, 2.364, 24.27], [10.263, 4.118, 24.638], [10.217, 2.37, 22.684], [3.833, 3.74, 17.839], [7.822, 7.613, 24.694], [1.132, 7.613, 23.166], [8.967, 9.363, 24.269], [2.572, 7.612, 24.692], [10.216, 9.372, 22.682], [10.215, 5.872, 22.683], [4.964, 9.44, 20.408], [8.365, 6.284, 19.568], [5.715, 7.602, 20.884], [10.094, 5.74, 20.547], [2.244, 5.862, 22.88], [5.156, 2.457, 20.539], [6.381, 7.613, 23.168], [3.697, 3.849, 20.549], [6.381, 0.613, 23.168], [6.986, 10.16, 15.648], [7.494, 5.862, 22.882], [10.263, 7.618, 24.639], [3.944, 1.014, 19.838], [3.717, 2.362, 24.27], [4.966, 2.369, 22.686], [5.012, 4.117, 24.641], [5.013, 0.615, 24.64], [4.965, 5.872, 22.684], [3.232, 9.059, 19.696], [4.629, 8.522, 14.885], [2.826, 3.75, 15.131], [8.588, 9.149, 19.418], [1.254, 2.334, 19.028], [9.747, 9.931, 15.548], [0.718, 5.716, 18.965], [6.266, 4.111, 13.309], [8.611, 6.819, 14.483], [10.469, 2.661, 17.298], [5.131, 9.461, 16.482], [4.029, 2.518, 16.219], [10.296, 8.671, 13.252], [9.838, 7.995, 15.118], [5.344, 6.597, 13.099], [3.226, 6.114, 19.476], [8.263, 4.702, 15.269], [8.448, 0.6, 14.952], [7.442, 2.367, 14.734], [8.873, 7.951, 16.883], [0.84, 9.752, 18.764], [4.729, 2.086, 14.418], [9.812, 1.966, 15.722], [0.964, 4.11, 21.006], [1.878, 5.324, 15.305], [1.902, 7.637, 18.168]]}, "structure_after_r2SCAN": {"cell_angstrom": [10.5, 10.5, 30.0], "elements": "O Si O Si O O O Si Si Si Si O O O O O O O Si O O O O O O O O Si Si O O O Si Si Si Si O O O O O Si O Si Si O O Si O O O Si Si Si O O Si O O O O O O O O O O Si Si O O Si O O O Hf Hf O O O O Hf Hf O O Hf O O O Hf Hf O Hf O O O O O O Hf Hf Hf O Hf Hf O O O O O O O O O Hf Hf Hf O O O O Hf Hf O O O Hf O O Hf O Hf Hf O Hf O O O O Hf O O O O O O O O O O O O O Nb Nb Nb O Nb O O La Nb O O O O O O Nb La", "tags": "00011100100010000111001100100010110000110000111000011111110011111011111012211122112222122111112111222211121111111112222122222211112121212212222211111111111111111111111111", "positions_angstrom": [[5.39, 8.342, 5.937], [2.246, 3.444, 6.021], [2.34, 6.485, 8.005], [3.581, 8.965, 10.985], [9.099, 5.202, 10.814], [3.644, 9.588, 17.107], [1.194, 2.421, 5.303], [0.856, 8.887, 6.519], [7.765, 4.502, 10.198], [4.861, 2.137, 6.635], [2.404, 6.354, 6.376], [0.125, 1.775, 7.628], [9.474, 9.59, 10.7], [1.341, 10.381, 6.082], [5.27, 7.155, 8.253], [6.27, 3.005, 6.647], [5.158, 4.375, 8.496], [3.139, 3.738, 9.9], [2.006, 1.104, 11.17], [4.001, 4.667, 12.095], [3.773, 2.955, 5.728], [7.704, 4.504, 8.531], [8.924, 0.259, 13.026], [2.579, 1.617, 16.746], [3.962, 6.274, 6.007], [1.108, 8.76, 8.117], [2.498, 8.075, 10.181], [6.443, 4.4, 7.5], [5.823, 9.786, 6.551], [7.312, 9.922, 5.962], [7.255, 0.428, 10.206], [1.628, 7.661, 5.781], [5.539, 5.173, 12.268], [6.774, 1.789, 10.898], [0.986, 2.712, 8.608], [5.941, 8.342, 9.108], [6.418, 5.698, 6.508], [5.719, 9.681, 8.179], [3.214, 0.046, 10.896], [0.854, 0.337, 11.993], [4.353, 1.982, 8.187], [0.433, 1.247, 6.125], [5.031, 0.62, 6.077], [8.786, 10.09, 6.514], [10.066, 9.879, 12.201], [5.058, 8.602, 10.432], [3.582, 8.532, 12.529], [1.553, 7.498, 9.018], [9.752, 8.802, 6.251], [9.444, 0.815, 5.663], [1.853, 4.984, 5.686], [2.715, 3.922, 11.451], [0.148, 5.129, 10.322], [4.21, 7.543, 13.629], [2.478, 2.42, 12.03], [1.456, 4.132, 17.026], [6.256, 2.526, 13.69], [5.381, 2.461, 10.417], [0.121, 3.906, 9.256], [8.699, 10.322, 8.13], [7.515, 8.36, 9.475], [6.454, 5.234, 10.901], [1.345, 0.705, 20.875], [0.399, 6.599, 9.691], [1.468, 1.665, 9.752], [2.088, 3.343, 7.62], [1.321, 4.787, 11.428], [8.283, 9.816, 9.62], [4.487, 3.143, 9.272], [7.88, 2.948, 10.659], [6.516, 1.515, 12.455], [5.295, 6.881, 6.651], [7.016, 2.528, 18.944], [8.181, 0.718, 24.514], [7.853, 9.468, 22.7], [5.071, 5.816, 20.479], [7.982, 0.65, 19.247], [6.031, 5.403, 18.822], [10.622, 0.723, 24.463], [5.324, 9.475, 22.504], [5.898, 7.745, 17.105], [2.529, 4.412, 18.955], [1.49, 4.218, 22.989], [2.93, 4.217, 24.516], [5.371, 7.723, 24.462], [9.327, 5.968, 24.089], [5.772, 4.041, 15.877], [8.181, 4.218, 24.518], [2.604, 2.468, 22.702], [2.753, 0.507, 18.506], [7.784, 7.738, 18.126], [3.051, 6.524, 14.101], [5.274, 5.538, 16.985], [6.565, 0.699, 20.836], [2.931, 0.717, 24.515], [3.332, 6.085, 16.727], [9.305, 3.892, 17.342], [0.773, 7.741, 20.735], [7.853, 2.47, 22.702], [4.075, 5.968, 24.09], [4.076, 9.467, 24.089], [6.74, 4.22, 22.991], [6.466, 9.74, 18.535], [7.906, 4.465, 18.78], [10.573, 9.614, 20.333], [2.603, 9.468, 22.701], [9.352, 3.982, 20.145], [7.545, 5.746, 17.056], [6.588, 4.289, 20.915], [5.179, 1.015, 16.71], [9.713, 1.618, 18.468], [0.391, 4.846, 14.655], [9.251, 0.806, 20.778], [1.015, 7.213, 15.821], [10.603, 2.359, 20.389], [1.49, 0.718, 22.99], [9.327, 2.469, 24.091], [10.622, 4.224, 24.46], [10.576, 2.476, 22.505], [4.128, 3.756, 17.74], [8.182, 7.718, 24.515], [1.491, 7.719, 22.987], [9.326, 9.468, 24.09], [2.931, 7.717, 24.514], [10.575, 9.478, 22.504], [10.574, 5.977, 22.504], [5.263, 9.555, 20.252], [8.642, 6.361, 19.436], [6.054, 7.71, 20.687], [10.394, 5.833, 20.375], [2.603, 5.967, 22.701], [5.472, 2.565, 20.351], [6.74, 7.718, 22.99], [4.021, 3.956, 20.407], [6.74, 0.718, 22.989], [7.175, 10.204, 15.58], [7.853, 5.968, 22.703], [10.622, 7.724, 24.46], [4.268, 1.113, 19.691], [4.076, 2.468, 24.091], [5.326, 2.474, 22.507], [5.371, 4.222, 24.462], [5.372, 0.72, 24.462], [5.324, 5.977, 22.506], [3.511, 9.184, 19.596], [4.813, 8.556, 14.795], [3.054, 3.789, 15.02], [8.855, 9.224, 19.306], [1.557, 2.446, 18.9], [9.94, 9.947, 15.391], [0.986, 5.803, 18.79], [6.353, 4.103, 13.202], [8.769, 6.81, 14.441], [10.767, 2.673, 17.127], [5.365, 9.499, 16.374], [4.22, 2.554, 16.119], [10.401, 8.621, 13.152], [10.01, 7.98, 15.033], [5.438, 6.617, 13.017], [3.478, 6.233, 19.424], [8.481, 4.645, 15.158], [8.644, 0.623, 14.844], [7.605, 2.372, 14.606], [9.062, 8.054, 16.787], [1.112, 9.848, 18.609], [4.874, 2.078, 14.339], [9.997, 1.997, 15.578], [1.292, 4.223, 20.84], [2.041, 5.318, 15.26], [2.19, 7.73, 18.05]]}, "run_times": ["melt and quench of 2 cells with the learned potential PET-MAD, 64 runs (170 atoms): 2,543 to 5,488 s each on 4 vCPUs (AMD EPYC, Intel Xeon).", "r²SCAN relaxation, 128 runs (170 atoms): 110 to 845 s each on 16 vCPUs (AMD EPYC, Intel Xeon).", "HSE06 single point, 4 runs (170 atoms): 463 to 545 s each on 16 vCPUs (AMD EPYC)."]}